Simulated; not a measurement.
{"formula": "Ti4NiC2", "space_group": "Cmcm", "property": "plasma frequency and Fermi velocity", "method": {"name": "r²SCAN", "program": "The DFT code and BoltzTraP2 26.3.1", "known_error": "In our tests on 28 metals, its plasma frequencies missed the measured ones by 13% in the median and were mostly too high, most of all in the magnets Fe and FeSn, at 1.7 and 2.6 times the measured."}, "notes": ["BoltzTraP2 interpolated the bands from 574 irreducible k-points. The sums over the Fermi surface are at 300 K, without spin–orbit coupling. The plasma frequency is Drude's, unscreened. All electrons are taken to have one mean free path λ, which isn't calculated. Correlations that make electrons heavier are left out."], "structure": {"cell": {"a": 3.08, "b": 10.247, "c": 10.962}, "sites": [["Ti", "4a", 0, 0, 0], ["Ti", "4c", 0, 0.4347, 0.25], ["Ti", "8f", 0, 0.2662, 0.6085], ["Ni", "4c", 0, 0.1124, 0.25], ["C", "8f", 0, 0.3651, 0.0605]], "relaxed_in": "r²SCAN", "starting_structure": "a calculated one from the Alexandria database"}, "values": {"plasma_frequency_eV": 3.15, "rms_fermi_velocity_1e5_m_per_s": 3.19, "resistivity_times_mean_free_path_1e-16_ohm_m2": 16.4, "lowest_plasma_frequency_eV": 1.54, "highest_plasma_frequency_eV": 4.67, "resistivity_times_mean_free_path_along_best_axis_1e-16_ohm_m2": 7.88, "resistivity_times_mean_free_path_along_worst_axis_1e-16_ohm_m2": 58.0}, "ground_state": {"method": "r²SCAN", "program": "dft", "energy_above_hull_meV_per_atom": 39, "magnetic_order": "none"}, "notes_on_the_results": {"notes": ["The plasma frequency is 4.67 eV along a, 2.35 along b and 1.54 along c, with a root mean square of 3.15. On their own k-mesh, these sums have 0.46 states per eV and atom at the Fermi level.", "The resistivity times λ is 7.88 × 10⁻¹⁶ Ω m² along a, 26.1 along b and 58.0 along c, with a harmonic mean of 16.4."]}, "run_times": {"this_property": ["r²SCAN single point with band energies, 5 runs (14 atoms, 324 k-points): from 9 s (bands at 96 k-points) to 34 s (bands at 574 k-points) on 16 vCPUs (AMD EPYC), summing to 1.9 min.", "BoltzTraP2, band interpolation and Boltzmann transport, 3 runs (14 atoms, 9 bands): from 4 s (96 irreducible k-points) to 5 s (574 irreducible k-points) on 4 vCPUs (AMD EPYC), summing to 13 s.", "Together these used 30 vCPU-minutes."]}}